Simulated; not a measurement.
{"formula": "Sc2C", "space_group": "Pnnm", "property": "Bader charges", "method": {"name": "r²SCAN, with Bader's analysis of the density", "program": "our DFT code", "known_error": "In our tests on over 100 crystals, our DFT code's and VASP's mean charges of an element differed by 0.01 e in the median, and by about 0.3 e at most, in perchlorates, where our DFT code's match a calculation with all the electrons."}, "notes": ["A Bader charge is not an oxidation state: in a salt it's usually smaller, and in an alloy it also counts how the atoms share the space.", "Our own script averages the atoms' charges, and gives any maximum of the density on a bond between two like atoms of a non-metal or metalloid to those atoms.", "Electrons between the atoms, as in an electride, count as an atom's unless the density has a maximum there."], "structure": {"cell": {"a": 5.502, "b": 5.547, "c": 3.34}, "sites": [["Sc", "4g", 0.2807, 0.3171, 0], ["C", "2a", 0, 0, 0]], "relaxed_in": "r²SCAN", "starting_structure": "a calculated one from the Alexandria database"}, "values": {"mean_charges_e": {"Sc": 1.24, "C": -2.49}, "mean_basin_volumes_Å3": {"Sc": 15.1, "C": 20.8}}, "ground_state": {"method": "r²SCAN", "program": "our DFT code", "energy_above_hull_meV_per_atom": 92, "magnetic_order": "none"}, "notes_on_the_results": {"notes": ["The remaining notes are on the crystal's structure and ground state.", "The crystal lies 92 meV per atom above another structure of this formula, one built by analogy with a form of Lu₂C, in space group R-3m."]}, "run_times": {"this_property": ["Our DFT code, r²SCAN single point with Bader charges (6 atoms, 882 k-points): 12 s on 4 vCPUs (AMD EPYC)."]}}